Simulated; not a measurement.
{"formula": "La2Pd4CuSn3", "space_group": "P-4m2", "property": "Bader charges", "method": {"name": "r²SCAN, with Bader's analysis of the density", "program": "our DFT code", "known_error": "In our tests on over 100 crystals, our DFT code's and VASP's mean charges of an element differed by 0.01 e in the median, and by about 0.3 e at most, in perchlorates, where our DFT code's match a calculation with all the electrons."}, "notes": ["Sites are numbered by element in the order of the structure's list, and are given only where an element's atoms differ by 0.05 e or more.", "A Bader charge is not an oxidation state: in a salt it's usually smaller, and in an alloy it also counts how the atoms share the space.", "Our own script averages the atoms' charges, and gives any maximum of the density on a bond between two like atoms of a non-metal or metalloid to those atoms.", "Electrons between the atoms, as in an electride, count as an atom's unless the density has a maximum there.", "The values leave out spin–orbit coupling."], "values": {"mean_charges_e": {"La": 1.62, "Pd": -0.88, "Cu": -0.06, "Sn": 0.12}, "charges_of_unlike_sites_e": {"Pd1": -0.78, "Pd2": -0.8, "Pd3": -0.97, "Sn1": 0.08, "Sn2": 0.13}, "mean_basin_volumes_Å3": {"La": 23.2, "Pd": 22.3, "Cu": 16.0, "Sn": 22.1}}, "structure": {"cell": {"a": 4.574, "c": 10.419}, "sites": [["La", "2g", 0, 0.5, 0.2562], ["Pd", "1a", 0, 0, 0], ["Pd", "1b", 0.5, 0.5, 0], ["Pd", "2g", 0, 0.5, 0.6201], ["Cu", "1c", 0.5, 0.5, 0.5], ["Sn", "1d", 0, 0, 0.5], ["Sn", "2g", 0, 0.5, 0.8695]], "relaxed_in": "r²SCAN", "starting_structure": "a calculated one from the Alexandria database"}, "ground_state": {"method": "r²SCAN", "program": "our DFT code", "energy_above_hull_meV_per_atom": 36, "magnetic_order": "none"}, "run_times": {"this_property": ["Our DFT code, r²SCAN single point with Bader charges (10 atoms, 384 k-points): 55 s on 4 vCPUs (AMD EPYC)."]}}